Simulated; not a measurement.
{"formula": "Sr7GeN6", "space_group": "Pbcn", "property": "surface energy and band edges", "of": {"face": "(1 1 2)", "termination": "Sr, with 2 Sr (out of Sr3N) at 0.24 Å, SrN (out of Sr3N) at 0.78 Å and SrN at 1.17 Å beneath it as cut"}, "method": {"name": "r²SCAN on a slab", "program": "dft"}, "notes": ["The cut isn't flat, but goes round some atoms.", "The cut breaks 17.6 Sr–N (2.48 to 3.17 Å) bonds per nm², for the two new faces together.", "The slab is bare and stoichiometric. A learned potential (PET-OMat) chose its cut and starting positions, from which r²SCAN relaxed it, with its middle held.", "The remaining notes are on the crystal's structure and ground state.", "The gap in r²SCAN is typically 20 to 30% too narrow, by our tests."], "caution": "Some of these results are doubtful; see the notes after them.", "values": {"surface_energy_J_per_m2": null, "ionisation_energy_eV": null, "electron_affinity_eV": null}, "structure": {"cell": {"a": 11.555, "b": 6.565, "c": 13.832}, "sites": [["Sr", "4c", 0, 0.0624, 0.25], ["Sr", "8d", 0.0383, 0.2367, 0.5211], ["Sr", "8d", 0.205, 0.3914, 0.1228], ["Sr", "8d", 0.2253, 0.3555, 0.8741], ["Ge", "4c", 0, 0.5725, 0.25], ["N", "8d", 0.0448, 0.4043, 0.3559], ["N", "8d", 0.1264, 0.2572, 0.7091], ["N", "8d", 0.1661, 0.0945, 0.9975]], "relaxed_in": "r²SCAN", "starting_structure": "a measured one from the Crystallography Open Database", "slab": {"atoms": 168, "thickness_A": 13.2, "surface_cell": {"a": 13.29, "b": 19.07, "gamma": 70.1}}}, "ground_state": {"method": "r²SCAN", "program": "dft", "energy_above_hull_meV_per_atom": 0, "magnetic_order": "none"}, "notes_on_the_results": {"notes": ["More than 3.5 Å below the face, neighbouring atoms move 0.7 Å against each other as the slab relaxes, so it may no longer be a piece of this crystal. So its figures are unreliable, and none is given as a value."], "on_the_method": {"known_error": "None applies, since it gives no value."}}, "run_times": {"this_property": ["The learned potential PET-OMat, first guess at the structure, which DFT may not use (56 atoms): 8 s on 4 vCPUs (Intel Xeon).", "The learned potential PET-OMat, screening and relaxations of candidate slabs, 5 runs: from 2.7 min (at most 128 atoms, 1 face) to 11 min (at most 128 atoms, 9 faces) on 16 vCPUs (AMD EPYC), summing to 28 min.", "r²SCAN relaxation in a fixed cell (56 atoms, 6 k-points, cell with vacuum, 6 steps): 82 s on 4 vCPUs (AMD EPYC).", "r²SCAN relaxation in a fixed cell, 10 runs (cell with vacuum): from 48 s (112 atoms, 3 k-points, 7 steps) to 11 min (280 atoms, 4 k-points, 7 steps) on 16 vCPUs, summing to 39 min.", "r²SCAN relaxation in a fixed cell (168 atoms, 2 k-points, cell with vacuum, 11 steps): 11 s on one H100 GPU.", "r²SCAN single point, 4 runs (56 atoms): from 57 s (40 k-points) to 99 s (15 k-points, cell with vacuum) on 4 vCPUs, summing to 5.3 min.", "r²SCAN single point, 19 runs: from 19 s (56 atoms, 6 k-points, cell with vacuum) to 11 min (280 atoms, 6 k-points, cell with vacuum) on 16 vCPUs, summing to 54 min.", "r²SCAN single point, 2 runs: 7 s (168 atoms, 6 k-points, cell with vacuum) and 9 s (56 atoms, 225 k-points) on one H100 GPU.", "r²SCAN single point with band energies, 5 runs (cell with vacuum): from 4.1 min (112 atoms, 15 k-points, bands at 14 k-points) to 14 min (280 atoms, 6 k-points, bands at 10 k-points) on 16 vCPUs (AMD EPYC), summing to 37 min.", "r²SCAN single point with band energies (56 atoms, 8 k-points, bands at 1 k-point): 38 s on 4 vCPUs (AMD EPYC).", "HSE06 single point with band energies (56 atoms, 6 k-points, bands at 1 k-point): 34 s on 32 vCPUs (AMD EPYC).", "HSE06 single point, 4 runs (cell with vacuum): from 2.6 min (56 atoms, 6 k-points) to 13 min (168 atoms, 2 k-points) on 16 vCPUs (AMD EPYC), summing to 23 min.", "Together these used 49 vCPU-hours and 27 s of an H100.", "These runs were for 8 cuts of its faces together."]}}